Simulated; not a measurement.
{"formula": "Pt6Ge2Si", "space_group": "P-62m", "property": "Bader charges", "method": {"name": "r²SCAN, with Bader's analysis of the density", "program": "our DFT code", "known_error": "In our tests on over 100 crystals, our DFT code's and VASP's mean charges of an element differed by 0.01 e in the median, and by about 0.3 e at most, in perchlorates, where our DFT code's match a calculation with all the electrons."}, "notes": ["Sites are numbered by element in the order of the structure's list, and are given only where an element's atoms differ by 0.05 e or more.", "A Bader charge is not an oxidation state: in a salt it's usually smaller, and in an alloy it also counts how the atoms share the space.", "Our own script averages the atoms' charges, and gives any maximum of the density on a bond between two like atoms of a non-metal or metalloid to those atoms.", "Electrons between the atoms, as in an electride, count as an atom's unless the density has a maximum there.", "The values leave out spin–orbit coupling."], "structure": {"cell": {"a": 6.596, "c": 3.612}, "sites": [["Pt", "3f", 0.2667, 0, 0], ["Pt", "3g", 0.6215, 0, 0.5], ["Ge", "2c", "1/3", "2/3", 0], ["Si", "1b", 0, 0, 0.5]], "relaxed_in": "r²SCAN", "starting_structure": "a calculated one from the Open Quantum Materials Database"}, "values": {"mean_charges_e": {"Pt": -0.47, "Ge": 0.74, "Si": 1.35}, "charges_of_unlike_sites_e": {"Pt1": -0.56, "Pt2": -0.39}, "mean_basin_volumes_Å3": {"Pt": 17.5, "Ge": 11.7, "Si": 8.0}}, "ground_state": {"method": "r²SCAN", "program": "our DFT code", "energy_above_hull_meV_per_atom": 73, "magnetic_order": "none"}, "run_times": {"this_property": ["Our DFT code, r²SCAN single point with Bader charges (9 atoms, 896 k-points): 45 s on 4 vCPUs (AMD EPYC)."]}}